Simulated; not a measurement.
{"film": "organosilicate glass (SiCOH) with CH₂ as a quarter of its bridges", "gas": "H₂", "bond": "Si–C", "reaction": "Si–C + H₂ → Si–H + H–C", "method": "Plane-wave PAW DFT in VASP 6.6.1, at Γ, in fixed periodic cells with one molecule and no spin. The learned potential PET-MAD, with D3(BJ), proposed paths from each bond's roomiest sides, chose the bonds that DFT repeats, and chose the optimiser's steps. r²SCAN+rVV10 converged every minimum and saddle on its own forces at 400 eV, and relaxed down both sides of each saddle. Vibrations, and the energies that an outcome or a doubt quotes, are also at those settings. The other energies are single points at those structures, at 600 eV and with harder PAW datasets for most non-metals, in r²SCAN+rVV10, r²SCAN, rev-vdW-DF2 and PBE0-D3(BJ), of which the last three may prefer other structures. The top and the products were also tried as a triplet and with opposed spins, in r²SCAN+rVV10.", "cells": "The film is modelled by 5 periodic cells, with no surface, which were chosen from 12 for a low energy and a wide gap. Each was built from chosen groups, with no dangling bond, by Wooten, Winer and Weaire's bond switching on our own rough springs, at a chosen 1.75 g/cm³, so its chemistry is assumed, and a deposited film has more defects. The learned potential PET-MAD-S 1.6 then relaxed each, with or without a brief anneal, and kept whichever of 50 or more local disturbances lowered it, and r²SCAN+rVV10 relaxed it to zero stress. This record uses 3 of them, with their atoms relaxed again in VASP.", "atoms_in_a_cell": {"Si": 32, "C": 16, "O": 48, "H": 32}, "check_against_measurements": "These reactions missed our check against the literature, which is thin, and covers only H₂O and H₂ at Si–O, Ge–O, Si–Si and Si–N. With zero-point energies, r²SCAN+rVV10's lowest energies of reaction were 0.5 to 1.6 eV under four measured enthalpies, in silica, a sodium silicate and amorphous silicon, with one sign right. That mean error of 1.1 eV, or 530% of their size, misses both our first mark of 35% and the looser 0.3 eV that replaced it. Looking afterwards, we found each measured value between our lowest and typical ones, so these quickly made cells' most strained bonds are probably weaker than those that such measurements see. Only two of three measured orders were right, as H₂ came out harder to free from silicon than from its nitride. Two barriers met their mark of 25% on average, which says little: H₂'s release from silicon was 36% too high, and SiO₂'s typical barrier for H₂O matched a value that a model only extrapolates from the growth of cracks.", "known_errors": "In 14 such reactions of small molecules, all four functionals put the top too low against CCSD(T), by 0.16 to 0.23 eV on average (12 to 18%). So their agreement doesn't bound the error, and a rate may be 10³ to 10⁴ times too high at 25 °C, though tunnelling would raise the true one. Their energies of reaction were 0.03 to 0.05 eV off (4 to 8%). At 26 bonds in films, none of them a sulphide or selenide, our second DFT code agreed in r²SCAN+rVV10 to about 0.01 eV (1 to 2%). So did a 2×2×2 mesh, but for In₂O₃ and silicon's Si–Si, where it was 0.05 to 0.08 eV higher (3 to 13%). The search can miss the molecule's lowest pose near a bond, which leaves a barrier too low. The rest is by the learned potential. In a cell twice as wide, tops moved by 0.05 eV on average (3%) and products by 0.08 eV (13%), mostly down. The choice of random bonds leaves a typical value unsure by about 0.2 eV (11% of a top, and 27% of an energy of reaction), and a lowest value depends on these cells' few most strained bonds. In eight cases of silicon's compounds with no metal, a search with twice the effort moved no lowest or median top or energy of reaction by over 0.07 eV (7% of their mean size).", "definitions": "The molecule H–Y splits across one of the film's bonds M–X, to give M–Y and X–H. Here M is Si, X is C, and Y is the molecule's other H. Energies over the free gas include the strain of making room in a cell of fixed volume, which a surface would spare, and which can outweigh the bonds' own energies in a dense film or for a large molecule. The molecule reacts alone, inside the film. A second molecule, a surface, a charge or a radical can lower the barrier greatly. Other reactions, as where H goes to an atom that isn't bonded to M, weren't searched, and may be easier or end lower. These products too may lie lower once they have moved further apart. The top is the path's highest saddle, and the barrier counts from the lowest minimum found before it, which is usually the intact molecule near the bond or bound to M. Its way through the film to that minimum isn't included, and may be the slower step. The potential also proposed other forms of the molecule and of the products near the path's two ends, and the ways between those and the path weren't followed. The energy of reaction is that of the products' lowest form found. Where the film relaxed lower once the gas was taken away, energies count from that. Rates are for one bond, by harmonic transition-state theory, with no tunnelling or back reaction. Only the molecule, M, X and X's own H vibrate, none more softly than 60 cm⁻¹. A prefactor goes with the barrier as given, and so holds the zero-point term. The rate at 1 bar is the rate once there times the chance that a molecule is there, in equilibrium with an ideal gas, and free energies have each gas at 1 bar. The film needn't last at these temperatures.", "search": "The cells have 96 such bonds. The potential searched 24 at random, and 24 more whose tops or products were their cell's lowest in a quicker look at the rest. At the random ones it found a saddle at 24. Those counts aren't DFT's.", "summary_eV": {"the lowest top over the free gas": {"r²SCAN+rVV10": 2.59, "r²SCAN": 2.67, "rev-vdW-DF2": 2.6, "PBE0-D3(BJ)": 2.59}, "the barrier at the bond with the lowest top": {"r²SCAN+rVV10": 2.59, "r²SCAN": 2.58, "rev-vdW-DF2": 2.57, "PBE0-D3(BJ)": 2.6}, "the lowest energy of reaction": {"r²SCAN+rVV10": -0.14, "r²SCAN": -0.08, "rev-vdW-DF2": -0.11, "PBE0-D3(BJ)": -0.25}, "a typical top over the free gas": {"r²SCAN+rVV10": 2.96, "r²SCAN": 3.05, "rev-vdW-DF2": 2.95, "PBE0-D3(BJ)": 2.95, "note": "It's over 3 bonds."}, "a typical barrier": {"r²SCAN+rVV10": 3.04, "r²SCAN": 3.05, "rev-vdW-DF2": 3.02, "PBE0-D3(BJ)": 3.06, "note": "It's over 3 bonds."}, "a typical energy of reaction": {"r²SCAN+rVV10": 0.54, "r²SCAN": 0.62, "rev-vdW-DF2": 0.55, "PBE0-D3(BJ)": 0.48, "note": "It's over 3 bonds."}}, "methods_agree_on": {"the sign of the lowest energy of reaction": true, "the sign of a typical energy of reaction": true, "the order of the bonds' tops": true, "the order of their energies of reaction": false}, "bonds": [{"cell": 1, "atoms_M_and_X": [20, 33], "chosen_for": "a low top", "outcome": "The path has one saddle.", "over_the_free_gas_and_the_bare_film_eV": {"before the top": {"r²SCAN+rVV10": -0.01, "r²SCAN": 0.09, "rev-vdW-DF2": 0.03, "PBE0-D3(BJ)": -0.01}, "top": {"r²SCAN+rVV10": 2.59, "r²SCAN": 2.67, "rev-vdW-DF2": 2.6, "PBE0-D3(BJ)": 2.59}, "products": {"r²SCAN+rVV10": 0.31, "r²SCAN": 0.36, "rev-vdW-DF2": 0.4, "PBE0-D3(BJ)": 0.23}}, "barrier_eV": {"r²SCAN+rVV10": 2.59, "r²SCAN": 2.58, "rev-vdW-DF2": 2.57, "PBE0-D3(BJ)": 2.6}, "r²SCAN+rVV10": {"zero-point_energies_to_add_eV": {"before the top": 0.1, "top": 0.14, "products": 0.29}, "top's_imaginary_wavenumber_with_the_rest_of_the_film_held_per_cm": 1057, "bare_film": {"M's_neighbours_Å": "O 1.65, C 1.86, C 1.88, C 1.88", "X's_neighbours_Å": "H 1.10, H 1.10, Si 1.84, Si 1.88", "angles_at_X_from_M_degrees": [107, 108, 117], "distances_Å": {"M–X": 1.88}, "Bader_charges": {"M": 2.91, "X": -1.46}, "gap_at_Γ_eV": {"r²SCAN+rVV10": 5.5, "PBE0-D3(BJ)": 7.17}}, "before the top": {"distances_Å": {"M–X": 1.88, "M–Y": 3.61, "Y–H": 0.74, "X–H": 3.97}, "Bader_charges": {"M": 2.91, "X": -1.46, "Y": 0.01, "H": -0.01}, "Y's_neighbours_Å": "H 0.74", "gap_at_Γ_eV": {"r²SCAN+rVV10": 5.56, "PBE0-D3(BJ)": 7.22}}, "top": {"distances_Å": {"M–X": 2.25, "M–Y": 1.65, "Y–H": 1.16, "X–H": 1.34}, "Bader_charges": {"M": 2.89, "X": -1.12, "Y": -0.54, "H": 0.11}, "other_bonds_changed": {"made": {"Si(M)–H(H)": 1}}, "gap_at_Γ_eV": {"r²SCAN+rVV10": 4.6, "PBE0-D3(BJ)": 6.12}}, "products": {"distances_Å": {"M–X": 3.48, "M–Y": 1.47, "Y–H": 2.51, "X–H": 1.09}, "Bader_charges": {"M": 2.89, "X": -0.67, "Y": -0.68, "H": 0.0}, "Y's_neighbours_Å": "Si 1.47", "gap_at_Γ_eV": {"r²SCAN+rVV10": 5.54, "PBE0-D3(BJ)": 7.21}}, "atoms_about_M_at_the_top_Å": "Si(M) 0.00 0.00 0.00; H(Y) -0.79 -0.84 1.18; H(H) 0.28 -1.28 1.02; O 1.01 0.65 -1.20; C 0.26 1.36 1.25; C -1.23 -0.74 -1.22; C(X) 1.54 -1.51 0.65; H 0.34 0.86 2.22; H 1.23 1.82 1.02; H -1.26 -0.11 -2.11; H 2.29 -0.71 0.63; H -2.24 -0.80 -0.80; H 1.63 -1.93 1.67; O 0.86 -2.65 -1.87; Si 1.83 -2.87 -0.57; O -1.55 -3.26 1.88; O -0.11 -2.15 3.74; O 1.36 -4.29 0.08; O 3.38 -3.08 -0.98", "rates": {"25 °C": {"log10_prefactor_per_s": 11.6, "log10_rate_once_there_per_s": -32.2, "log10_rate_at_1_bar_per_s": -38.5, "its_range_over_the_methods": [-39.9, -38.5], "free_energy_of_reaction_eV": 0.89}, "400 °C": {"log10_prefactor_per_s": 11.5, "log10_rate_once_there_per_s": -7.9, "log10_rate_at_1_bar_per_s": -13.5, "its_range_over_the_methods": [-14.2, -13.5], "free_energy_of_reaction_eV": 1.37}, "900 °C": {"log10_prefactor_per_s": 11.4, "log10_rate_once_there_per_s": 0.2, "log10_rate_at_1_bar_per_s": -5.1, "its_range_over_the_methods": [-5.4, -5.1], "free_energy_of_reaction_eV": 2.02}}}}, {"cell": 1, "atoms_M_and_X": [20, 34], "chosen_for": "a low top", "outcome": "The path has one saddle.", "over_the_free_gas_and_the_bare_film_eV": {"before the top": {"r²SCAN+rVV10": -0.01, "r²SCAN": 0.09, "rev-vdW-DF2": 0.03, "PBE0-D3(BJ)": -0.01}, "top": {"r²SCAN+rVV10": 2.67, "r²SCAN": 2.75, "rev-vdW-DF2": 2.68, "PBE0-D3(BJ)": 2.67}, "products": {"r²SCAN+rVV10": 0.39, "r²SCAN": 0.46, "rev-vdW-DF2": 0.42, "PBE0-D3(BJ)": 0.33}}, "barrier_eV": {"r²SCAN+rVV10": 2.68, "r²SCAN": 2.66, "rev-vdW-DF2": 2.64, "PBE0-D3(BJ)": 2.68}, "r²SCAN+rVV10": {"zero-point_energies_to_add_eV": {"before the top": 0.1, "top": 0.12, "products": 0.27}, "top's_imaginary_wavenumber_with_the_rest_of_the_film_held_per_cm": 1266, "bare_film": {"M's_neighbours_Å": "O 1.65, C 1.86, C 1.88, C 1.88", "X's_neighbours_Å": "H 1.10, H 1.10, Si 1.84, Si 1.86", "angles_at_X_from_M_degrees": [99, 107, 132], "distances_Å": {"M–X": 1.86}, "Bader_charges": {"M": 2.91, "X": -1.47}, "gap_at_Γ_eV": {"r²SCAN+rVV10": 5.5, "PBE0-D3(BJ)": 7.17}}, "before the top": {"distances_Å": {"M–X": 1.86, "M–Y": 3.52, "Y–H": 0.74, "X–H": 2.94}, "Bader_charges": {"M": 2.91, "X": -1.45, "Y": 0.0, "H": 0.0}, "Y's_neighbours_Å": "H 0.74", "gap_at_Γ_eV": {"r²SCAN+rVV10": 5.56, "PBE0-D3(BJ)": 7.22}}, "top": {"distances_Å": {"M–X": 2.24, "M–Y": 1.68, "Y–H": 1.11, "X–H": 1.36}, "Bader_charges": {"M": 2.91, "X": -1.16, "Y": -0.5, "H": 0.09}, "other_bonds_changed": {"made": {"Si(M)–H(H)": 1}}, "gap_at_Γ_eV": {"r²SCAN+rVV10": 4.61, "PBE0-D3(BJ)": 6.12}}, "products": {"distances_Å": {"M–X": 3.18, "M–Y": 1.48, "Y–H": 2.34, "X–H": 1.09}, "Bader_charges": {"M": 2.87, "X": -0.76, "Y": -0.66, "H": 0.01}, "Y's_neighbours_Å": "Si 1.48", "gap_at_Γ_eV": {"r²SCAN+rVV10": 5.55, "PBE0-D3(BJ)": 7.24}}, "atoms_about_M_at_the_top_Å": "Si(M) 0.00 0.00 0.00; H(H) -0.69 0.62 1.34; H(Y) -1.10 -0.40 1.20; O 0.81 1.00 -1.10; C 1.33 -1.14 0.67; C -1.27 -0.65 -1.23; C(X) 0.16 1.67 1.48; H 2.24 -0.54 0.81; H 1.01 2.06 0.91; H -1.27 -0.02 -2.13; H 1.06 -1.50 1.67; H -2.29 -0.67 -0.83; H 0.56 1.24 2.40; Si -0.96 3.08 1.84; O -1.53 -2.95 1.95; O -1.33 3.86 0.46; O -2.29 2.57 2.59; O -0.21 4.17 2.81", "rates": {"25 °C": {"log10_prefactor_per_s": 12.1, "log10_rate_once_there_per_s": -33.2, "log10_rate_at_1_bar_per_s": -39.6, "its_range_over_the_methods": [-41.0, -39.6], "free_energy_of_reaction_eV": 0.96}, "400 °C": {"log10_prefactor_per_s": 11.9, "log10_rate_once_there_per_s": -8.2, "log10_rate_at_1_bar_per_s": -13.9, "its_range_over_the_methods": [-14.5, -13.9], "free_energy_of_reaction_eV": 1.44}, "900 °C": {"log10_prefactor_per_s": 11.7, "log10_rate_once_there_per_s": 0.2, "log10_rate_at_1_bar_per_s": -5.2, "its_range_over_the_methods": [-5.5, -5.2], "free_energy_of_reaction_eV": 2.1}}}}, {"cell": 2, "atoms_M_and_X": [4, 40], "chosen_for": "being typical", "outcome": "The path has one saddle.", "over_the_free_gas_and_the_bare_film_eV": {"before the top": {"r²SCAN+rVV10": -0.11, "r²SCAN": -0.03, "rev-vdW-DF2": -0.1, "PBE0-D3(BJ)": -0.13}, "top": {"r²SCAN+rVV10": 2.92, "r²SCAN": 3.01, "rev-vdW-DF2": 2.93, "PBE0-D3(BJ)": 2.92}, "products": {"r²SCAN+rVV10": 0.39, "r²SCAN": 0.46, "rev-vdW-DF2": 0.49, "PBE0-D3(BJ)": 0.25}}, "barrier_eV": {"r²SCAN+rVV10": 3.03, "r²SCAN": 3.03, "rev-vdW-DF2": 3.03, "PBE0-D3(BJ)": 3.05}, "r²SCAN+rVV10": {"zero-point_energies_to_add_eV": {"before the top": 0.04, "top": 0.13, "products": 0.29}, "top's_imaginary_wavenumber_with_the_rest_of_the_film_held_per_cm": 1217, "bare_film": {"M's_neighbours_Å": "O 1.64, O 1.64, C 1.87, C 1.88", "X's_neighbours_Å": "H 1.10, H 1.10, Si 1.85, Si 1.88", "angles_at_X_from_M_degrees": [107, 108, 118], "distances_Å": {"M–X": 1.88}, "Bader_charges": {"M": 3.03, "X": -1.46}, "gap_at_Γ_eV": {"r²SCAN+rVV10": 5.43, "PBE0-D3(BJ)": 7.13}}, "before the top": {"distances_Å": {"M–X": 1.88, "M–Y": 3.83, "Y–H": 0.75, "X–H": 3.56}, "Bader_charges": {"M": 3.03, "X": -1.45, "Y": 0.01, "H": -0.01}, "Y's_neighbours_Å": "H 0.75", "gap_at_Γ_eV": {"r²SCAN+rVV10": 5.47, "PBE0-D3(BJ)": 7.18}}, "top": {"distances_Å": {"M–X": 2.32, "M–Y": 1.68, "Y–H": 1.11, "X–H": 1.35}, "Bader_charges": {"M": 3.04, "X": -1.13, "Y": -0.5, "H": 0.06}, "other_bonds_changed": {"made": {"Si(M)–H(H)": 1}}, "gap_at_Γ_eV": {"r²SCAN+rVV10": 4.52, "PBE0-D3(BJ)": 6.1}}, "products": {"distances_Å": {"M–X": 3.36, "M–Y": 1.45, "Y–H": 2.25, "X–H": 1.09}, "Bader_charges": {"M": 3.01, "X": -0.76, "Y": -0.67, "H": 0.01}, "Y's_neighbours_Å": "Si 1.45", "gap_at_Γ_eV": {"r²SCAN+rVV10": 5.45, "PBE0-D3(BJ)": 7.15}}, "atoms_about_M_at_the_top_Å": "Si(M) 0.00 0.00 0.00; H(H) -1.46 0.50 -0.54; O -0.40 -1.42 0.70; H(Y) -1.11 -0.31 -1.22; O 0.76 0.77 1.28; C 1.23 0.15 -1.38; C(X) -1.77 1.47 0.35; H 0.89 1.00 -1.99; H 1.08 -0.73 -2.02; H -1.27 1.82 1.26; H -1.78 2.28 -0.38; O -3.26 -0.84 0.17; Si -3.40 0.67 0.72; O -3.63 0.47 2.32; H -3.14 3.72 0.37; O -4.71 1.41 0.08", "rates": {"25 °C": {"log10_prefactor_per_s": 9.4, "log10_rate_once_there_per_s": -41.8, "log10_rate_at_1_bar_per_s": -43.9, "its_range_over_the_methods": [-45.4, -43.9], "free_energy_of_reaction_eV": 0.99}, "400 °C": {"log10_prefactor_per_s": 9.5, "log10_rate_once_there_per_s": -13.2, "log10_rate_at_1_bar_per_s": -15.8, "its_range_over_the_methods": [-16.5, -15.8], "free_energy_of_reaction_eV": 1.49}, "900 °C": {"log10_prefactor_per_s": 9.3, "log10_rate_once_there_per_s": -3.7, "log10_rate_at_1_bar_per_s": -6.3, "its_range_over_the_methods": [-6.7, -6.3], "free_energy_of_reaction_eV": 2.16}}}}, {"cell": 2, "atoms_M_and_X": [12, 33], "chosen_for": "being typical", "outcome": "The path has one saddle. The barrier counts from another minimum of the molecule's, which lies 0.28 eV under the path's start.", "over_the_free_gas_and_the_bare_film_eV": {"before the top": {"r²SCAN+rVV10": -0.05, "r²SCAN": 0.04, "rev-vdW-DF2": -0.02, "PBE0-D3(BJ)": -0.07}, "top": {"r²SCAN+rVV10": 2.92, "r²SCAN": 3.01, "rev-vdW-DF2": 2.92, "PBE0-D3(BJ)": 2.92}, "products": {"r²SCAN+rVV10": 0.87, "r²SCAN": 0.95, "rev-vdW-DF2": 0.81, "PBE0-D3(BJ)": 0.84}}, "barrier_eV": {"r²SCAN+rVV10": 2.97, "r²SCAN": 2.97, "rev-vdW-DF2": 2.94, "PBE0-D3(BJ)": 3.0}, "r²SCAN+rVV10": {"zero-point_energies_to_add_eV": {"before the top": 0.08, "top": 0.14, "products": 0.28}, "top's_imaginary_wavenumber_with_the_rest_of_the_film_held_per_cm": 1050, "bare_film": {"M's_neighbours_Å": "O 1.63, O 1.64, C 1.85, C 1.86", "X's_neighbours_Å": "H 1.10, H 1.10, Si 1.86, Si 1.87", "angles_at_X_from_M_degrees": [107, 110, 115], "distances_Å": {"M–X": 1.86}, "Bader_charges": {"M": 3.04, "X": -1.4}, "gap_at_Γ_eV": {"r²SCAN+rVV10": 5.43, "PBE0-D3(BJ)": 7.13}}, "before the top": {"distances_Å": {"M–X": 1.86, "M–Y": 3.93, "Y–H": 0.74, "X–H": 3.71}, "Bader_charges": {"M": 3.04, "X": -1.39, "Y": -0.01, "H": 0.0}, "Y's_neighbours_Å": "H 0.74", "gap_at_Γ_eV": {"r²SCAN+rVV10": 5.5, "PBE0-D3(BJ)": 7.2}}, "top": {"distances_Å": {"M–X": 2.24, "M–Y": 1.67, "Y–H": 1.14, "X–H": 1.31}, "Bader_charges": {"M": 3.06, "X": -1.11, "Y": -0.53, "H": 0.1}, "other_bonds_changed": {"made": {"Si(M)–H(H)": 1}}, "gap_at_Γ_eV": {"r²SCAN+rVV10": 4.54, "PBE0-D3(BJ)": 6.14}}, "products": {"distances_Å": {"M–X": 3.18, "M–Y": 1.47, "Y–H": 2.22, "X–H": 1.09}, "Bader_charges": {"M": 3.03, "X": -0.7, "Y": -0.67, "H": 0.01}, "Y's_neighbours_Å": "Si 1.47", "gap_at_Γ_eV": {"r²SCAN+rVV10": 5.48, "PBE0-D3(BJ)": 7.18}}, "atoms_about_M_at_the_top_Å": "Si(M) 0.00 0.00 0.00; O -0.04 -0.29 -1.61; H(H) 0.01 -1.51 0.64; O -1.26 1.07 0.13; H(Y) 1.04 -1.29 0.21; C 1.35 0.98 0.80; C(X) -1.24 -1.55 1.03; H 1.43 0.60 1.83; H 1.12 2.04 0.85; H -1.99 -1.55 0.23; Si 2.95 0.60 0.01; H -0.98 -2.61 1.18; Si 0.38 -1.49 -2.64; O 0.76 -2.80 -1.75; Si -1.93 -0.91 2.65; O 3.58 -0.76 0.63; O -0.63 -0.59 3.65; C -2.93 -2.34 3.32; H -2.40 -3.28 3.13", "rates": {"25 °C": {"log10_prefactor_per_s": 10.9, "log10_rate_once_there_per_s": -39.2, "log10_rate_at_1_bar_per_s": -44.2, "its_range_over_the_methods": [-45.6, -44.2], "free_energy_of_reaction_eV": 1.44}, "400 °C": {"log10_prefactor_per_s": 10.9, "log10_rate_once_there_per_s": -11.3, "log10_rate_at_1_bar_per_s": -16.0, "its_range_over_the_methods": [-16.7, -16.0], "free_energy_of_reaction_eV": 1.91}, "900 °C": {"log10_prefactor_per_s": 10.8, "log10_rate_once_there_per_s": -2.0, "log10_rate_at_1_bar_per_s": -6.5, "its_range_over_the_methods": [-6.9, -6.5], "free_energy_of_reaction_eV": 2.55}}}}, {"cell": 2, "atoms_M_and_X": [32, 43], "chosen_for": "low products", "outcome": "The path has one saddle.", "over_the_free_gas_and_the_bare_film_eV": {"before the top": {"r²SCAN+rVV10": -0.12, "r²SCAN": -0.04, "rev-vdW-DF2": -0.15, "PBE0-D3(BJ)": -0.15}, "top": {"r²SCAN+rVV10": 2.75, "r²SCAN": 2.84, "rev-vdW-DF2": 2.8, "PBE0-D3(BJ)": 2.75}, "products": {"r²SCAN+rVV10": -0.14, "r²SCAN": -0.08, "rev-vdW-DF2": -0.11, "PBE0-D3(BJ)": -0.25}}, "barrier_eV": {"r²SCAN+rVV10": 2.87, "r²SCAN": 2.88, "rev-vdW-DF2": 2.95, "PBE0-D3(BJ)": 2.9}, "r²SCAN+rVV10": {"zero-point_energies_to_add_eV": {"before the top": 0.03, "top": 0.12, "products": 0.26}, "top's_imaginary_wavenumber_with_the_rest_of_the_film_held_per_cm": 1100, "bare_film": {"M's_neighbours_Å": "O 1.63, O 1.65, C 1.85, C 1.87", "X's_neighbours_Å": "H 1.10, H 1.10, Si 1.87, Si 1.87", "angles_at_X_from_M_degrees": [107, 111, 116], "distances_Å": {"M–X": 1.87}, "Bader_charges": {"M": 3.03, "X": -1.46}, "gap_at_Γ_eV": {"r²SCAN+rVV10": 5.43, "PBE0-D3(BJ)": 7.13}}, "before the top": {"distances_Å": {"M–X": 1.87, "M–Y": 5.53, "Y–H": 0.75, "X–H": 6.23}, "Bader_charges": {"M": 3.03, "X": -1.42, "Y": 0.01, "H": -0.01}, "Y's_neighbours_Å": "H 0.75", "gap_at_Γ_eV": {"r²SCAN+rVV10": 5.5, "PBE0-D3(BJ)": 7.21}}, "top": {"distances_Å": {"M–X": 2.25, "M–Y": 1.69, "Y–H": 1.15, "X–H": 1.33}, "Bader_charges": {"M": 3.04, "X": -1.15, "Y": -0.53, "H": 0.1}, "other_bonds_changed": {"made": {"Si(M)–H(H)": 1}}, "gap_at_Γ_eV": {"r²SCAN+rVV10": 4.75, "PBE0-D3(BJ)": 6.36}}, "products": {"distances_Å": {"M–X": 3.55, "M–Y": 1.47, "Y–H": 2.29, "X–H": 1.09}, "Bader_charges": {"M": 3.01, "X": -0.82, "Y": -0.68, "H": 0.03}, "Y's_neighbours_Å": "Si 1.47", "gap_at_Γ_eV": {"r²SCAN+rVV10": 5.6, "PBE0-D3(BJ)": 7.31}}, "atoms_about_M_at_the_top_Å": "Si(M) 0.00 0.00 0.00; O -1.59 -0.24 -0.31; H(H) 0.07 1.59 0.45; O 0.27 -1.28 1.03; H(Y) -0.14 1.55 -0.68; C 1.30 -0.36 -1.26; C(X) 0.42 1.40 1.72; H 2.02 0.47 -1.27; H 1.86 -1.26 -0.99; H 1.48 1.13 1.80; Si -2.36 -0.69 -1.68; H 0.42 2.51 1.70; Si -0.41 0.90 3.32; O -0.18 -0.70 3.52; H -1.63 3.26 0.92; O -2.00 1.12 3.34; H 0.50 4.40 -0.94; C 0.37 1.89 4.67", "rates": {"25 °C": {"log10_prefactor_per_s": 9.2, "log10_rate_once_there_per_s": -39.3, "log10_rate_at_1_bar_per_s": -41.0, "its_range_over_the_methods": [-42.4, -41.0], "free_energy_of_reaction_eV": 0.42}, "400 °C": {"log10_prefactor_per_s": 9.2, "log10_rate_once_there_per_s": -12.3, "log10_rate_at_1_bar_per_s": -14.6, "its_range_over_the_methods": [-15.2, -14.5], "free_energy_of_reaction_eV": 0.89}, "900 °C": {"log10_prefactor_per_s": 9.0, "log10_rate_once_there_per_s": -3.3, "log10_rate_at_1_bar_per_s": -5.6, "its_range_over_the_methods": [-6.0, -5.6], "free_energy_of_reaction_eV": 1.52}}}}, {"cell": 3, "atoms_M_and_X": [21, 40], "chosen_for": "being typical", "outcome": "The path has one saddle.", "over_the_free_gas_and_the_bare_film_eV": {"before the top": {"r²SCAN+rVV10": -0.09, "r²SCAN": 0.0, "rev-vdW-DF2": -0.08, "PBE0-D3(BJ)": -0.11}, "top": {"r²SCAN+rVV10": 3.05, "r²SCAN": 3.15, "rev-vdW-DF2": 3.01, "PBE0-D3(BJ)": 3.02}, "products": {"r²SCAN+rVV10": 0.37, "r²SCAN": 0.45, "rev-vdW-DF2": 0.34, "PBE0-D3(BJ)": 0.36}}, "barrier_eV": {"r²SCAN+rVV10": 3.14, "r²SCAN": 3.15, "rev-vdW-DF2": 3.09, "PBE0-D3(BJ)": 3.12}, "r²SCAN+rVV10": {"zero-point_energies_to_add_eV": {"before the top": 0.06, "top": 0.15, "products": 0.25}, "top's_imaginary_wavenumber_with_the_rest_of_the_film_held_per_cm": 699, "bare_film": {"M's_neighbours_Å": "O 1.66, C 1.87, C 1.87, C 1.88", "X's_neighbours_Å": "H 1.09, H 1.10, Si 1.83, Si 1.87", "angles_at_X_from_M_degrees": [109, 110, 116], "distances_Å": {"M–X": 1.87}, "Bader_charges": {"M": 2.92, "X": -1.44}, "gap_at_Γ_eV": {"r²SCAN+rVV10": 5.35, "PBE0-D3(BJ)": 7.01}}, "before the top": {"distances_Å": {"M–X": 1.87, "M–Y": 5.67, "Y–H": 0.74, "X–H": 4.88}, "Bader_charges": {"M": 2.92, "X": -1.44, "Y": 0.0, "H": 0.0}, "Y's_neighbours_Å": "H 0.74", "gap_at_Γ_eV": {"r²SCAN+rVV10": 5.41, "PBE0-D3(BJ)": 7.07}}, "top": {"distances_Å": {"M–X": 2.26, "M–Y": 1.69, "Y–H": 1.17, "X–H": 1.26}, "Bader_charges": {"M": 2.89, "X": -1.15, "Y": -0.58, "H": 0.09}, "other_bonds_changed": {"made": {"Si(M)–H(H)": 1}}, "gap_at_Γ_eV": {"r²SCAN+rVV10": 4.29, "PBE0-D3(BJ)": 5.79}}, "products": {"distances_Å": {"M–X": 3.67, "M–Y": 1.46, "Y–H": 2.1, "X–H": 1.09}, "Bader_charges": {"M": 2.9, "X": -0.71, "Y": -0.69, "H": -0.03}, "Y's_neighbours_Å": "Si 1.46", "gap_at_Γ_eV": {"r²SCAN+rVV10": 5.36, "PBE0-D3(BJ)": 7.03}}, "atoms_about_M_at_the_top_Å": "Si(M) 0.00 0.00 0.00; H(H) 0.14 -1.66 0.02; O 0.94 1.04 -0.94; H(Y) -0.73 -1.35 0.73; C 0.49 0.40 1.75; C -1.62 0.26 -0.91; C(X) 1.08 -1.82 -0.80; H -0.30 1.09 2.11; H -1.46 -0.10 -1.93; H -1.77 1.35 -1.00; H 1.43 0.98 1.77; H 1.31 -1.27 -1.71; H 1.98 -2.04 -0.23; Si -3.06 -0.56 -0.10; Si 0.49 -1.00 2.98; O -2.80 -0.48 1.52; Si 0.03 -3.23 -1.42; H 1.05 -3.06 1.71; O -1.01 -3.62 -0.23; O -0.73 -2.54 -2.69; O -1.06 -1.36 3.38; C 1.51 -2.50 2.53; O -3.20 -2.16 -0.49; Si -2.53 -1.55 2.72; Si -2.55 -3.46 0.27", "rates": {"25 °C": {"log10_prefactor_per_s": 10.0, "log10_rate_once_there_per_s": -43.1, "log10_rate_at_1_bar_per_s": -46.4, "its_range_over_the_methods": [-48.2, -45.8], "free_energy_of_reaction_eV": 0.91}, "400 °C": {"log10_prefactor_per_s": 10.1, "log10_rate_once_there_per_s": -13.4, "log10_rate_at_1_bar_per_s": -17.0, "its_range_over_the_methods": [-17.8, -16.7], "free_energy_of_reaction_eV": 1.36}, "900 °C": {"log10_prefactor_per_s": 10.0, "log10_rate_once_there_per_s": -3.5, "log10_rate_at_1_bar_per_s": -7.0, "its_range_over_the_methods": [-7.5, -6.9], "free_energy_of_reaction_eV": 1.96}}}}], "run_times": ["r²SCAN+rVV10 relaxation of the film alone, in VASP, 3 runs (128 atoms): 240 to 320 s each on 16 vCPUs (AMD EPYC, Intel Xeon).", "a search for the reaction's paths with the learned potential PET-MAD and D3(BJ), 3 runs (130 atoms): 3,340 to 3,991 s each on 8 vCPUs (AMD EPYC).", "r²SCAN+rVV10 search for the saddle and its two sides, in VASP, with the learned potential PET-MAD choosing the steps, 6 runs (130 atoms): 1,600 to 2,933 s each on 16 vCPUs (AMD EPYC, Intel Xeon).", "r²SCAN+rVV10 relaxation of the products, in VASP, with the learned potential PET-MAD choosing the steps, 6 runs (130 atoms): 167 to 327 s each on 16 vCPUs (AMD EPYC, Intel Xeon).", "single points in r²SCAN+rVV10, then rev-vdW-DF2, then r²SCAN, then PBE0-D3(BJ), in VASP, 22 runs (2 to 130 atoms): 162 to 2,132 s each on 16 vCPUs (AMD EPYC, Intel Xeon).", "r²SCAN+rVV10 vibrations of the reacting atoms, by finite differences, in VASP, 24 runs (128 to 130 atoms): 1,068 to 2,956 s each on 16 vCPUs (AMD EPYC, Intel Xeon).", "r²SCAN+rVV10 single points with no spin, opposed spins and as a triplet, in VASP, 12 runs (130 atoms): 423 to 1,022 s each on 16 vCPUs (AMD EPYC, Intel Xeon).", "r²SCAN+rVV10 relaxation of the film once the gas is taken out, in VASP, with the learned potential PET-MAD choosing the steps, 6 runs (128 atoms): 205 to 357 s each on 16 vCPUs (AMD EPYC, Intel Xeon).", "r²SCAN+rVV10 relaxation and vibrations of the free gas, in VASP (2 atoms): 198 s on 16 vCPUs (AMD EPYC)."]}